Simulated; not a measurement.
{"material": "amorphous Si₉₄Al₆ oxynitride with 87% N", "family": "silicate glasses and oxynitrides", "design": {"base": "Si", "second": "Al", "second_percent": 6, "third": null, "third_percent": 0, "fourth": null, "fourth_percent": 0, "nitrogen": 87}, "nominal_atomic_percent": {"Al": 2.53, "N": 50.33, "O": 7.52, "Si": 39.62}, "method": "One cell of this glass, which learned potentials quenched from the melt and DFT then relaxed. One cell's values scatter about the glass's. Springs kept the hot anions from pairing. So fast a quench leaves more disorder than a real glass has, and the composition may really crystallise or unmix. VASP then calculated the cells in r²SCAN+rVV10 at one k-point, without spin. A cell counts as relaxed if no force is over 0.15 eV/Å. A learned potential proposes how the ions follow a strain or a field, and directions in which it slides are pinned. That can leave one cell's modulus a fifth too high. The moduli are Voigt's averages, an upper bound. Neighbours are counted within 1.32 times the cation's usual distance to its three nearest anions, and their means are over the cations. The mean bond length averages each kind of bond's median. The formation energy is from the elements' crystals and molecules, whose runs had their own cutoff and k-meshes, with no correction. The electrons' responses are plain r²SCAN's. The spectrum is of independent electrons on a finer mesh, with the empty bands raised by HSE06's shift. Tauc's line is fitted where α is 30,000 to 200,000 per cm, and no gap is given where it ends well below the cells' lowest transitions. The index is at 633 nm, from ε∞ in a finite field, with that spectrum's dispersion.", "check_against_measurements": {"summary": "Against measurements on dense films and bulk glasses of oxides and oxynitrides, this method's mean error, and its root-mean-square error in a change, were: density 1% low and 5% (45 cases); Young's modulus 18% low and 21% (29 cases); index 1% high and 3% (34 cases); dielectric constant κ 3% low and 37% (76 cases); Tauc gap 13% low and 23% (31 cases, and 1 with no value). Over amorphous materials of all sorts, they were 1% high and 2% for 50 bond lengths, and 1% high and 13% for 53 coordination numbers. No formation energy or thermal conductivity was compared.", "properties": {"density": {"bar": "met", "least_change_taken_as_resolved": "12%"}, "Young's modulus": {"bar": "missed, with an error in a change of 21% (23% among films), against a bar of 11% and 64% for predicting no change", "least_change_taken_as_resolved": "26%"}, "refractive index": {"bar": "missed, with an error in a change of 4.1% among films, against a bar of 3.5% and 19% for predicting no change", "least_change_taken_as_resolved": "7%"}, "dielectric constant κ": {"bar": "missed, with an error in a change of 37% (45% among films), against a bar of 15% and 90% for predicting no change", "least_change_taken_as_resolved": "45%"}, "Tauc gap": {"bar": "missed, with an error in a change of 23%, against a bar of 9% and 39% for predicting no change", "least_change_taken_as_resolved": "26%"}, "mean bond length": {"bar": "missed, with an error in a change of 2.7% among films, against a bar of 2% and 22% for predicting no change", "least_change_taken_as_resolved": "4%"}, "mean coordination number": {"bar": "missed, with an error in a change of 13% (15% among films), against a bar of 10% and 69% for predicting no change", "least_change_taken_as_resolved": "17%"}}}, "atoms_in_the_cell": {"Al": 3, "N": 49, "O": 7, "Si": 38}, "density_g_per_cm3": 2.933, "youngs_modulus_gpa": 225.19, "mean_coordination": 4.0, "mean_bond_length_angstrom": 1.738, "formation_energy_ev_per_atom": -1.31, "bulk_modulus_gpa": 152.016, "shear_modulus_gpa": 89.853, "failures": [], "structure_from_the_learned_potential": {"cubic_cell_side_angstrom": 10.34, "positions_angstrom": {"Al": [[5.195, 9.523, 7.421], [4.729, 6.963, 4.135], [2.91, 9.144, 3.048]], "N": [[1.683, 4.037, 2.244], [0.788, 0.085, 5.416], [4.275, 5.818, 6.011], [7.343, 8.769, 2.708], [1.333, 1.799, 3.393], [4.179, 2.696, 2.815], [6.883, 5.526, 7.268], [6.223, 1.155, 3.898], [10.27, 7.817, 5.984], [8.04, 4.158, 9.805], [1.195, 5.471, 4.776], [1.265, 1.283, 0.792], [2.54, 8.284, 4.687], [0.231, 2.976, 9.157], [9.742, 9.385, 0.144], [5.811, 5.4, 0.21], [3.041, 1.928, 9.034], [7.035, 3.442, 2.199], [6.592, 6.525, 4.492], [10.015, 10.202, 2.709], [4.027, 5.391, 3.32], [1.939, 4.256, 7.299], [5.801, 3.828, 4.843], [3.284, 6.967, 0.166], [6.368, 0.276, 8.39], [3.54, 4.107, 0.505], [5.939, 9.792, 5.702], [1.922, 6.839, 7.03], [9.747, 5.428, 7.892], [5.112, 7.752, 8.154], [3.368, 10.046, 6.959], [9.145, 10.017, 7.56], [3.392, 0.384, 4.278], [9.097, 2.267, 4.009], [5.712, 2.562, 10.145], [4.178, 5.263, 8.458], [2.943, 3.298, 5.046], [1.242, 0.28, 8.663], [9.601, 2.796, 1.386], [4.79, 8.904, 3.07], [8.116, 6.882, 9.679], [8.211, 1.478, 9.522], [8.652, 9.993, 4.854], [0.073, 3.13, 6.263], [3.924, 9.728, 9.607], [0.121, 7.971, 8.667], [5.78, 8.064, 0.535], [1.885, 8.969, 1.546], [7.817, 1.759, 6.402]], "O": [[0.355, 6.774, 0.569], [1.643, 6.581, 2.552], [9.201, 7.559, 3.565], [6.26, 0.289, 1.031], [7.538, 6.302, 1.882], [9.569, 4.834, 2.988], [8.311, 4.396, 5.34]], "Si": [[1.826, 7.32, 1.097], [0.342, 3.964, 7.781], [7.631, 7.116, 3.274], [0.248, 6.914, 7.436], [6.02, 9.188, 1.768], [6.874, 5.1, 5.493], [2.953, 2.023, 3.892], [4.223, 4.49, 4.822], [9.617, 7.66, 10.082], [8.742, 3.401, 2.704], [9.798, 9.475, 6.05], [8.845, 9.175, 3.336], [6.831, 6.742, 0.486], [8.147, 5.477, 8.6], [1.38, 1.743, 9.497], [4.094, 2.819, 9.913], [5.096, 10.214, 4.287], [0.817, 5.27, 3.088], [10.241, 9.628, 8.816], [0.896, 2.536, 1.897], [1.456, 7.125, 5.375], [6.545, 1.01, 9.921], [6.641, 3.909, 0.484], [8.876, 2.882, 5.585], [7.924, 0.848, 7.905], [2.454, 9.879, 5.564], [4.13, 5.526, 10.135], [5.328, 6.204, 7.534], [0.572, 10.037, 1.251], [4.445, 8.194, 9.736], [0.006, 0.923, 4.038], [7.204, 0.567, 5.247], [3.408, 4.187, 2.24], [2.96, 0.15, 8.529], [5.879, 2.779, 3.394], [1.479, 3.971, 5.663], [9.113, 2.829, 10.067], [2.97, 5.565, 7.295]]}}, "structure_relaxed_by_dft": {"cubic_cell_side_angstrom": 10.329, "positions_angstrom": {"Al": [[5.218, 9.504, 7.384], [4.722, 6.957, 4.131], [2.907, 9.131, 3.054]], "N": [[1.679, 4.038, 2.242], [0.801, 0.078, 5.412], [4.274, 5.819, 6.001], [7.337, 8.759, 2.702], [1.33, 1.799, 3.387], [4.175, 2.691, 2.805], [6.872, 5.525, 7.267], [6.212, 1.157, 3.892], [10.26, 7.814, 5.966], [8.027, 4.149, 9.791], [1.202, 5.457, 4.767], [1.261, 1.286, 0.78], [2.558, 8.267, 4.696], [0.232, 2.979, 9.148], [9.741, 9.368, 0.146], [5.801, 5.39, 0.211], [3.033, 1.926, 9.004], [7.026, 3.438, 2.194], [6.587, 6.528, 4.496], [10.001, 10.203, 2.696], [4.022, 5.386, 3.317], [1.94, 4.255, 7.29], [5.801, 3.825, 4.829], [3.276, 6.959, 0.162], [6.359, 0.262, 8.385], [3.532, 4.097, 0.501], [5.951, 9.772, 5.682], [1.915, 6.83, 7.023], [9.734, 5.418, 7.889], [5.098, 7.761, 8.147], [3.39, 10.023, 6.962], [9.13, 10.003, 7.546], [3.392, 0.38, 4.279], [9.083, 2.273, 4.003], [5.702, 2.55, 10.138], [4.175, 5.262, 8.449], [2.945, 3.288, 5.047], [1.236, 0.271, 8.639], [9.591, 2.801, 1.384], [4.783, 8.887, 3.065], [8.102, 6.871, 9.67], [8.201, 1.474, 9.512], [8.659, 10.008, 4.833], [0.071, 3.116, 6.259], [3.895, 9.736, 9.652], [0.103, 7.956, 8.649], [5.769, 8.053, 0.536], [1.881, 8.962, 1.56], [7.803, 1.758, 6.399]], "O": [[0.355, 6.758, 0.566], [1.639, 6.583, 2.554], [9.205, 7.559, 3.556], [6.254, 0.29, 1.039], [7.531, 6.296, 1.885], [9.552, 4.846, 2.98], [8.304, 4.396, 5.344]], "Si": [[1.826, 7.317, 1.097], [0.345, 3.961, 7.771], [7.63, 7.108, 3.277], [0.237, 6.904, 7.419], [6.01, 9.174, 1.767], [6.866, 5.1, 5.492], [2.95, 2.022, 3.886], [4.222, 4.479, 4.818], [9.604, 7.644, 10.072], [8.73, 3.407, 2.7], [9.791, 9.469, 6.037], [8.837, 9.175, 3.319], [6.819, 6.733, 0.488], [8.134, 5.468, 8.595], [1.375, 1.74, 9.472], [4.083, 2.799, 9.908], [5.096, 10.198, 4.275], [0.816, 5.269, 3.085], [10.221, 9.614, 8.805], [0.894, 2.537, 1.89], [1.454, 7.114, 5.365], [6.532, 1.0, 9.912], [6.628, 3.899, 0.487], [8.863, 2.879, 5.578], [7.912, 0.841, 7.9], [2.461, 9.861, 5.573], [4.123, 5.515, 10.124], [5.32, 6.21, 7.534], [0.579, 10.036, 1.249], [4.43, 8.199, 9.733], [10.328, 0.919, 4.04], [7.201, 0.578, 5.232], [3.403, 4.188, 2.237], [2.961, 0.146, 8.527], [5.872, 2.775, 3.383], [1.478, 3.956, 5.655], [9.105, 2.826, 10.062], [2.973, 5.565, 7.287]]}}, "run_times": ["melt and quench on the learned potential PET-MAD-S 1.6 (with VASP's single points, to correct its pressure), 6 runs (97 to 102 atoms): 6,447 to 7,448 s each on 4 vCPUs (AMD EPYC).", "r²SCAN+rVV10 relaxation in VASP, 6 runs (97 to 102 atoms): 280 to 418 s each on 16 vCPUs (AMD EPYC, Intel Xeon).", "r²SCAN response to a field in VASP, 4 runs (100 to 102 atoms): 617 to 903 s each on 16 vCPUs (AMD EPYC, Intel Xeon).", "r²SCAN+rVV10 force constants in VASP, 4 runs (100 to 102 atoms): 332 to 670 s each on 16 vCPUs (AMD EPYC, Intel Xeon).", "r²SCAN+rVV10 elastic constants in VASP, 6 runs (97 to 102 atoms): 542 to 1,172 s each on 16 vCPUs (AMD EPYC, Intel Xeon).", "HSE06 levels in VASP, 4 runs (100 to 102 atoms): 98 to 164 s each on 16 vCPUs (AMD EPYC, Intel Xeon).", "r²SCAN optical spectrum in VASP, 4 runs (100 to 102 atoms): 408 to 582 s each on 16 vCPUs (AMD EPYC, Intel Xeon)."]}